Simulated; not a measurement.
{"formula": "LaScO3", "space_group": "Pnma", "property": "relaxed structure and ground state", "method": {"name": "BEEF-vdW", "program": "VASP 6.6.1", "in_general": "The crystal is relaxed with density functional theory in VASP, a plane-wave PAW code, using BEEF-vdW, a nonlocal van der Waals functional that was trained on molecules, solids and surfaces, with spin. DFT starts from a learned potential's guess (PET-MAD or PET-OMat) where that lies near the starting structure, and from the starting structure too where the guess goes far. A few collinear magnetic orders are tried wherever a moment survives, and the relaxation keeps the starting symmetry unless such an order lowers it. All this is at 0 K, for perfectly ordered crystals, without zero-point energy, spin–orbit coupling or a Hubbard U. VASP gives the energies, forces and stresses, and our own optimiser moves the atoms and the cell, with the stress corrected for the finite cutoff."}, "values": {"volume_Å3_per_atom": 13.66, "density_g_per_cm3": 5.64, "formation_energy_eV_per_atom": -3.576, "band_gap_eV": 3.85, "least_direct_gap_eV": 3.85, "magnetic_order": "none"}, "structure": {"cell": {"a": 5.852, "b": 8.167, "c": 5.717}, "sites": [["La", "4c", 0.0444, 0.25, 0.4896], ["Sc", "4a", 0, 0, 0], ["O", "4c", 0.4657, 0.25, 0.5998], ["O", "8d", 0.2021, 0.5526, 0.702]], "relaxed_in": "BEEF-vdW", "starting_structure": "a measured one from the Crystallography Open Database", "before_relaxation": {"space_group": "Pnma", "cell": {"a": 5.791, "b": 8.095, "c": 5.68}, "sites": [["La", "4c", 0.0428, 0.25, 0.49], ["Sc", "4a", 0, 0, 0], ["O", "4c", 0.4723, 0.25, 0.5968], ["O", "8d", 0.2042, 0.5521, 0.7073]]}}, "measured": ["Measured at an unlisted temperature: a = 5.791 Å, b = 8.095 Å and c = 5.680 Å (Liferovich and Mitchell, Journal of Solid State Chemistry 177, 2188, 2004; COD 1532823). The relaxed volume is 2.6% larger. In the measured cell, the relaxed fractional coordinates put every atom within 0.05 Å of its measured place."], "notes_on_the_results": {"notes": ["Relaxed LaScO₃: space group Pnma, 20 atoms in the primitive cell, 13.66 Å³ per atom, 5.64 g/cm³", "Neighbours: La has 8 O at 2.39 to 2.90 Å [2 more O at 3.40 to 3.44 Å]. Sc has 6 O (2 at 2.12, 2 at 2.13 and 2 at 2.14 Å) [ScO₆ octahedron]. O1 has 2 Sc at 2.13 Å (147° apart) and 2 La at 2.39 and 2.55 Å. O2 has 2 Sc at 2.12 and 2.14 Å (148° apart) and 3 La (1 at 2.42, 1 at 2.74 and 1 at 2.90 Å). The shortest La–Sc distance is 3.36 Å.", "Formation energy: −3.576 eV per atom, from double hcp La (space group P6_3/mmc), hcp Sc (space group P6_3/mmc, ferromagnetic in BEEF-vdW, unlike the real metal) and O₂ molecules.", "Magnetism: no moments survive from a start with parallel spins.", "Band gap (BEEF-vdW): 3.85 eV, direct, at Γ."]}, "run_times": {"this_calculation": ["VASP, BEEF-vdW single point, 2 runs (20 atoms): 2.1 min (24 k-points, spin-polarised, light settings) and 4.2 min (72 k-points) on 32 vCPUs.", "The learned potential PET-OMat, finite-difference Hessian to precondition DFT's relaxation (20 atoms): 13 s on 4 vCPUs (AMD EPYC).", "VASP, BEEF-vdW relaxation (20 atoms, 24 k-points, 3 steps): 4.1 min on 32 vCPUs (AMD EPYC).", "VASP, BEEF-vdW single point with band energies (20 atoms, 36 k-points, bands at 106 k-points): 13 min on 32 vCPUs (AMD EPYC).", "Together these used 12 vCPU-hours."]}}